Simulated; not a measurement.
{"formula": "Hf3Zr", "space_group": "P6_3/mmc", "property": "Bader charges", "method": {"name": "r²SCAN, with Bader's analysis of the density", "program": "our DFT code", "known_error": "In our tests on over 100 crystals, our DFT code's and VASP's mean charges of an element differed by 0.01 e in the median, and by about 0.3 e at most, in perchlorates, where our DFT code's match a calculation with all the electrons."}, "notes": ["A Bader charge is not an oxidation state: in a salt it's usually smaller, and in an alloy it also counts how the atoms share the space.", "Our own script averages the atoms' charges, and gives any maximum of the density on a bond between two like atoms of a non-metal or metalloid to those atoms.", "Electrons between the atoms, as in an electride, count as an atom's unless the density has a maximum there.", "The values leave out spin–orbit coupling."], "structure": {"cell": {"a": 6.419, "c": 5.074}, "sites": [["Hf", "6h", 0.834, 0.668, 0.25], ["Zr", "2c", "1/3", "2/3", 0.25]], "relaxed_in": "r²SCAN", "starting_structure": "a calculated one from the Alexandria database"}, "values": {"mean_charges_e": {"Hf": -0.16, "Zr": 0.49}, "mean_basin_volumes_Å3": {"Hf": 23.6, "Zr": 19.8}}, "ground_state": {"method": "r²SCAN", "program": "our DFT code", "energy_above_hull_meV_per_atom": 17, "magnetic_order": "none"}, "run_times": {"this_property": ["Our DFT code, r²SCAN single point with Bader charges (8 atoms, 640 k-points): 60 s on 4 vCPUs (Intel Xeon)."]}}